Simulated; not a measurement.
{"material": "Fm-3m ZrN(100) on Fm-3m ScB₁₂(100)", "family": "joints between two conductors", "design": {"substrate": "ScB12", "film": "ZrN", "fit": 1}, "method": "One abrupt interface between two stoichiometric slabs in vacuum, at 0 K, with the film strained to the substrate. Indices are on the axes of each space group's standard setting. Each crystal was relaxed beforehand in r²SCAN+rVV10 in VASP. The learned potential PET-MAD ranked its faces and endings, and with D3 chose the arrangement, and but for magnetic metals and some other magnets set the film's thinning and inner displacements and each slab's far face, which DFT holds as they are. r²SCAN+rVV10 in our DFT code (PAW, 480 eV, dipole correction) relaxed up to 6 Å on each side of the interface, and the same atoms of each slab alone, for up to three pairs of endings. The values are those of the pair with the highest work of separation less the cost of its two cuts, which is the potential's less what the bare slabs gain in DFT.", "check_against_measurements": {"summary": "The works were compared with published values for 30 pairs. The 6 pairs of solid elements, whose values rest on estimated surface energies, were 0.27 J/m² off (root mean square), but the 24 of a metal on a carbide, nitride or boride, mostly measured as liquid drops and then raised by 28% (the median by which the solid metals' calculated surface energies exceed their liquids' measured surface tensions), were 1.3 J/m² too high on average, and their differences hardly beat predicting none (1.15 against 1.26 J/m²). The work functions of 41 faces, nearly all of elements, were 0.31 eV off, and 0.11 eV too low on average. Works between other compounds, and the distance, are unchecked. About a fifth of the library was added after this comparison: most of its magnets, ordered alloys and semimetals, every crystal of over 24 atoms, and those with Pr, Nd or a noble gas.", "properties": {"work of separation": {"bar": "missed, with an error in a change of 1.18 J/m², against a bar of 0.45 and 1.44 for predicting no change", "least_change_taken_as_resolved": "1.45 J/m²"}, "contact potential": {"bar": "missed, with an error in a change of 0.41 eV, against a bar of 0.30 and 0.82 for predicting no change", "least_change_taken_as_resolved": "0.45 eV"}}}, "warnings": ["Nothing tests how far the two crystals would react in time, or whether this interface could be grown. Other faces, endings or oxygen contents can give very different values."], "caution": "Some of these results are doubtful; see the notes after them.", "substrate": {"formula": "ScB12", "space_group": "Fm-3m", "lattice_lengths_A": [7.398, 7.398, 7.398], "face": "(100)", "cells_in_the_ending": 1, "outer_planes_before_relaxing": "B₄, B₄ at 1.2 Å, ScB₄ at 2.4 Å", "on_the_relaxed_bare_face": "each element's outermost atom lies at a depth of 0.0 Å for B and 2.5 Å for Sc", "bare_work_function_eV": 5.06}, "film": {"formula": "ZrN", "space_group": "Fm-3m", "lattice_lengths_A": [4.58, 4.58, 4.58], "face": "(100)", "cells_in_the_ending": 1, "outer_planes_before_relaxing": "ZrN, ZrN at 2.3 Å", "on_the_relaxed_bare_face": "each element's outermost atom lies at a depth of 0.0 Å for N and 0.1 Å for Zr", "note": "The lattice lengths are the unstrained crystal's, and the bare levels the strained film's.", "bare_work_function_eV": 2.16}, "fit": "5 cells of ZrN(100) on 2 of ScB₁₂(100), with [031] along [001], in 54.7 Å² and 138 atoms; the film is strained by +2.2% and +2.2% in the plane and −0.5% along its normal", "values": {"work_of_separation_J_per_m2": 2.65, "shortest_distance_across_A": 1.57, "contact_potential_eV": -2.9}, "standard_errors": {}, "definitions": {"work_of_separation_J_per_m2": "The energy to part the interface into two relaxed slabs, with the film still strained.", "shortest_distance_across_A": "The shortest distance between an atom of the substrate and one of the film.", "contact_potential_eV": "The film's work function less the substrate's, on the bare faces that join."}, "search": ["the learned potential PET-MAD, with D3's dispersion, relaxed 32 placings of 2 pairs of endings, and has a work of separation of 2.93 J/m² for this one", "ScB₁₂ ends, before relaxing and in one cell of its face, in B₄, B₄ at 1.2 Å, ScB₄ at 2.4 Å", "ZrN ends, before relaxing and in one cell of its face, in ZrN, ZrN at 2.3 Å"], "other_endings": ["in the same DFT with ScB₁₂ ending in ScB₄, B₄ at 1.3 Å, B₄ at 2.4 Å, which ranks 0.95 J/m² behind: contact potential −1.82 eV and work of separation 1.65 J/m², with a bare work function of 3.99 eV for ScB₁₂ and Zr–B nearest across (its joined cell's furthest atom, of B, moved 0.47 Å)"], "bonding": "shortest distance across 1.57 Å (N–B, the film's atom first); contacts within 1.17 times their covalent radii and 0.7 Å of both atoms' shortest: N–B 3.7 per nm² at 1.57 Å, Zr–B 27.4 per nm² at 2.30–3.02 Å", "structure": {"cell_A": [[5.231, 5.231, 0.0], [-5.231, 5.231, 0.0], [0.0, 0.0, 38.4]], "symbols": "Sc B B B B B B B B B B B B Sc B B B B B B B B B B B B Sc B B B B B B B B B B B B Sc B B B B B B B B B B B B Sc B B B B B B B B B B B B Sc B B B B B B B B B B B B Zr N Zr N Zr N Zr N Zr N Zr N Zr N Zr N Zr N Zr N Zr N Zr N Zr N Zr N Zr N Zr N Zr N Zr N Zr N Zr N Zr N Zr N Zr N Zr N Zr N Zr N Zr N Zr N Zr N Zr N", "substrate_atoms": 78, "positions_from_the_learned_potential_A": [[-2.55, 7.78, 7.98], [-1.54, 5.52, 7.61], [-3.17, 5.31, 7.87], [-0.08, 3.17, 7.87], [-0.29, 1.54, 7.61], [-4.3, 6.14, 8.82], [-0.91, 9.54, 8.82], [1.0, 4.23, 8.71], [-0.81, 6.04, 9.1], [-3.47, 6.94, 10.11], [-1.71, 8.7, 10.12], [1.75, 3.48, 10.06], [-1.68, 6.91, 10.27], [0.01, 10.45, 11.39], [0.88, 2.65, 11.37], [-0.81, 7.91, 11.41], [-2.68, 6.04, 11.41], [2.58, 4.35, 11.37], [3.5, 3.5, 12.64], [1.73, 1.73, 12.64], [-1.73, 6.96, 12.64], [1.73, 3.5, 12.64], [-0.88, 9.58, 13.89], [-4.35, 6.1, 13.85], [-0.9, 6.12, 13.82], [0.9, 4.34, 13.85], [2.58, 2.61, 14.83], [-1.77, 5.33, 15.11], [-3.46, 5.17, 15.11], [0.03, 3.46, 15.08], [-0.06, 1.76, 15.08], [1.01, 1.02, 16.23], [-0.95, 9.38, 16.21], [0.63, 4.63, 16.5], [-0.73, 5.88, 16.62], [1.99, 2.04, 17.15], [-1.87, 8.41, 17.25], [1.81, 3.66, 17.0], [-1.78, 6.79, 17.89], [-2.55, 2.55, 7.98], [3.7, 5.52, 7.61], [2.06, 5.31, 7.87], [-0.08, 8.4, 7.87], [-0.29, 6.77, 7.61], [0.93, 6.14, 8.82], [-0.91, 4.31, 8.82], [1.0, 9.46, 8.71], [-0.81, 0.81, 9.1], [1.76, 6.94, 10.11], [-1.71, 3.47, 10.12], [-3.48, 3.48, 10.06], [-1.68, 1.68, 10.27], [0.01, 5.22, 11.39], [0.88, 7.88, 11.37], [-0.81, 2.68, 11.41], [2.55, 6.04, 11.41], [-2.65, 4.35, 11.37], [-1.73, 3.5, 12.64], [1.73, 6.96, 12.64], [3.5, 6.96, 12.64], [1.73, 8.73, 12.64], [-0.89, 4.37, 13.85], [0.87, 6.13, 13.9], [4.34, 6.12, 13.83], [-4.32, 4.32, 13.84], [-2.6, 2.64, 14.83], [3.47, 5.32, 15.14], [1.77, 5.17, 15.14], [0.11, 8.68, 15.1], [-0.16, 7.0, 15.1], [0.94, 6.33, 16.2], [-1.02, 4.22, 16.23], [-4.51, 4.58, 16.62], [4.59, 5.85, 16.51], [1.86, 7.31, 17.24], [-2.0, 3.2, 17.15], [-3.46, 3.69, 17.89], [3.41, 6.82, 17.01], [-3.15, 3.67, 30.61], [-1.05, 4.71, 30.79], [-4.2, 5.76, 28.44], [-3.15, 3.67, 28.48], [-3.15, 3.67, 26.18], [-0.01, 7.85, 26.18], [-4.2, 5.76, 23.9], [-3.15, 3.67, 23.9], [-3.16, 3.72, 21.61], [-4.18, 5.78, 21.55], [-4.23, 5.86, 18.98], [-3.28, 3.82, 19.43], [-0.01, 2.62, 30.61], [2.08, 3.67, 30.79], [-1.06, 4.72, 28.44], [-0.01, 2.62, 28.48], [-0.01, 2.62, 26.18], [3.13, 6.81, 26.18], [-1.06, 4.72, 23.9], [-0.01, 2.62, 23.9], [-0.01, 2.62, 21.65], [-1.07, 4.7, 21.55], [-1.03, 4.62, 18.98], [-0.01, 2.62, 19.49], [1.04, 5.76, 30.61], [3.13, 6.81, 30.79], [-0.01, 7.85, 28.44], [1.04, 5.76, 28.48], [1.03, 5.76, 26.18], [-1.06, 4.72, 26.18], [-0.01, 7.85, 23.9], [1.03, 5.76, 23.9], [1.0, 5.76, 21.64], [-0.01, 7.85, 21.52], [-0.02, 7.86, 19.21], [0.99, 5.68, 19.47], [4.17, 4.72, 30.61], [-4.19, 5.76, 30.79], [3.13, 6.81, 28.44], [4.18, 4.71, 28.48], [4.17, 4.72, 26.18], [2.08, 3.67, 26.18], [3.13, 6.81, 23.9], [4.17, 4.72, 23.9], [4.2, 4.71, 21.64], [3.11, 6.82, 21.59], [3.2, 6.75, 19.32], [4.21, 4.79, 19.48], [-2.1, 6.81, 30.61], [-0.01, 7.85, 30.79], [2.08, 3.67, 28.44], [-2.1, 6.81, 28.48], [-2.1, 6.81, 26.18], [-4.2, 5.76, 26.18], [2.08, 3.67, 23.9], [-2.1, 6.81, 23.9], [-2.1, 6.76, 21.61], [2.1, 3.65, 21.59], [2.0, 3.72, 19.32], [-1.99, 6.65, 19.43]], "relaxed_positions_A": [[-2.55, 7.78, 7.98], [-1.54, 5.52, 7.61], [-3.17, 5.31, 7.87], [-0.08, 3.17, 7.87], [-0.29, 1.54, 7.61], [-4.3, 6.14, 8.82], [-0.91, 9.54, 8.82], [1.0, 4.23, 8.71], [-0.81, 6.04, 9.1], [-3.47, 6.94, 10.11], [-1.71, 8.7, 10.12], [1.75, 3.48, 10.06], [-1.68, 6.91, 10.27], [0.01, 10.45, 11.39], [0.88, 2.65, 11.37], [-0.81, 7.91, 11.41], [-2.68, 6.04, 11.41], [2.58, 4.35, 11.37], [3.5, 3.5, 12.64], [1.73, 1.73, 12.64], [-1.73, 6.96, 12.64], [1.73, 3.5, 12.64], [-0.84, 9.62, 13.79], [-4.38, 6.08, 13.8], [-0.91, 6.13, 13.82], [0.9, 4.34, 13.84], [2.59, 2.65, 14.85], [-1.76, 5.34, 15.13], [-3.46, 5.22, 15.13], [0.04, 3.47, 15.08], [-0.01, 1.76, 15.08], [1.02, 1.04, 16.3], [-0.95, 9.39, 16.31], [0.65, 4.62, 16.5], [-0.7, 5.88, 16.65], [1.98, 2.06, 17.24], [-1.89, 8.41, 17.32], [1.79, 3.68, 17.13], [-1.76, 6.78, 17.92], [-2.55, 2.55, 7.98], [3.7, 5.52, 7.61], [2.06, 5.31, 7.87], [-0.08, 8.4, 7.87], [-0.29, 6.77, 7.61], [0.93, 6.14, 8.82], [-0.91, 4.31, 8.82], [1.0, 9.46, 8.71], [-0.81, 0.81, 9.1], [1.76, 6.94, 10.11], [-1.71, 3.47, 10.12], [-3.48, 3.48, 10.06], [-1.68, 1.68, 10.27], [0.01, 5.22, 11.39], [0.88, 7.88, 11.37], [-0.81, 2.68, 11.41], [2.55, 6.04, 11.41], [-2.65, 4.35, 11.37], [-1.73, 3.5, 12.64], [1.73, 6.96, 12.64], [3.5, 6.96, 12.64], [1.73, 8.73, 12.64], [-0.88, 4.38, 13.83], [0.86, 6.12, 13.86], [4.32, 6.14, 13.85], [-4.29, 4.3, 13.89], [-2.6, 2.61, 14.85], [3.48, 5.21, 15.11], [1.77, 5.2, 15.11], [0.03, 8.68, 15.11], [-0.17, 7.0, 15.11], [0.97, 6.34, 16.22], [-1.02, 4.21, 16.25], [-4.53, 4.61, 16.68], [4.58, 5.86, 16.5], [1.89, 7.32, 17.28], [-1.98, 3.21, 17.21], [-3.47, 3.7, 17.91], [3.44, 6.82, 17.13], [-3.14, 3.67, 30.68], [-1.04, 4.72, 30.86], [-4.19, 5.76, 28.51], [-3.14, 3.67, 28.55], [-3.14, 3.67, 26.25], [-0.0, 7.86, 26.25], [-4.19, 5.76, 23.97], [-3.14, 3.67, 23.97], [-3.14, 3.72, 21.66], [-4.17, 5.77, 21.63], [-4.23, 5.87, 19.05], [-3.25, 3.82, 19.47], [-0.0, 2.63, 30.68], [2.1, 3.67, 30.86], [-1.05, 4.72, 28.51], [0.0, 2.62, 28.55], [-0.0, 2.63, 26.25], [3.14, 6.81, 26.25], [-1.05, 4.72, 23.97], [-0.0, 2.63, 23.97], [-0.0, 2.63, 21.71], [-1.06, 4.71, 21.63], [-0.98, 4.62, 19.03], [-0.0, 2.62, 19.59], [1.05, 5.76, 30.68], [3.14, 6.81, 30.86], [-0.0, 7.86, 28.51], [1.05, 5.76, 28.55], [1.05, 5.76, 26.25], [-1.05, 4.72, 26.25], [-0.0, 7.86, 23.97], [1.05, 5.76, 23.97], [1.02, 5.77, 21.7], [0.0, 7.86, 21.6], [-0.01, 7.87, 19.3], [1.01, 5.68, 19.54], [4.18, 4.72, 30.68], [-4.18, 5.76, 30.86], [3.14, 6.81, 28.51], [4.19, 4.72, 28.55], [4.18, 4.72, 26.25], [2.09, 3.67, 26.25], [3.14, 6.81, 23.97], [4.18, 4.72, 23.97], [4.21, 4.71, 21.7], [3.13, 6.81, 21.67], [3.19, 6.78, 19.41], [4.22, 4.8, 19.54], [-2.09, 6.81, 30.68], [0.0, 7.86, 30.86], [2.09, 3.67, 28.51], [-2.09, 6.81, 28.55], [-2.09, 6.81, 26.25], [-4.19, 5.76, 26.25], [2.09, 3.67, 23.97], [-2.09, 6.81, 23.97], [-2.08, 6.76, 21.66], [2.1, 3.68, 21.68], [2.04, 3.7, 19.43], [-1.96, 6.64, 19.47]], "largest_force_eV_per_A": 0.049}, "notes_on_the_results": {"warnings": ["ScB₁₂ has few states at its Fermi level, which its faces, strain or doping can therefore move, and it's calculated without spin–orbit coupling."]}, "run_times": ["structure search with the learned potential PET-MAD and D3 (138 atoms): 260 s on 16 vCPUs (AMD EPYC).", "r²SCAN+rVV10 relaxation of a slab in our DFT code, 5 runs (60 to 138 atoms): 35 to 144 s each on 16 vCPUs (AMD EPYC).", "r²SCAN+rVV10 single point of a slab in our DFT code, 2 runs (138 atoms): 275 to 393 s each on 60 vCPUs (Intel Xeon).", "r²SCAN+rVV10 single point of a slab in our DFT code, 3 runs (60 to 78 atoms): 66 to 136 s each on 16 vCPUs (AMD EPYC, Intel Xeon)."]}